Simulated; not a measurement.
{"formula": "RbIn(SeO4)2", "space_group": "R-3", "property": "orbital make-up of the electronic states", "method": {"name": "r²SCAN, with Löwdin's projections of the states", "program": "our DFT code", "known_error": "In our tests on 61 crystals, our DFT code and VASP agreed within 0.05 eV on a centre and 1 point on a share nine times in ten, but another choice of orbitals often changes a share by 10 to 60% of itself, and typically moves a centre by 0.1 eV, or by 0.3 for an early metal's d and 0.7 for a metal's p."}, "notes": ["Our DFT code projects the states on free atoms' orbitals, made orthogonal by Löwdin's method, and our own script averages over energy, so counts and shares are approximate.", "A shell's centre is the mean energy of the middle 80% of its filled states, over all its element's atoms, and its marks are the means around their 10% and 90% points. Its count includes its share of the bonds, so a formally empty shell has one too.", "What a shell has below the lowest energy that is counted, as in the 2s bands of N, O and F, is left out, so its count can be short.", "Energies are from the valence-band top, and states are counted down to −12 eV, or −17 for Rb 4p and In 5s. A shell may have gaps between its marks, so its centre is a mean and needn't be a level. Weight in a distant band can pull a mark far out, and the centre too.", "The shares of the highest filled and the lowest empty state are means over any states that are degenerate with them. Those within 0.3 eV can differ, since a flatter band nearby can outweigh that state.", "These states are calculated without spin–orbit coupling, which would split In 5p, Rb 4p and Se 4p.", "The remaining notes are on the crystal's structure and ground state.", "The gap in r²SCAN is typically 20 to 30% too narrow, by our tests."], "caution": "Some of these results are doubtful; see the notes after them.", "structure": {"cell": {"a": 5.094, "c": 25.659}, "sites": [["Rb", "3a", 0, 0, 0], ["In", "3b", 0, 0, 0.5], ["Se", "6c", 0, 0, 0.2382], ["O", "6c", 0, 0, 0.3012], ["O", "18f", 0.012, 0.3127, 0.2167]], "relaxed_in": "r²SCAN", "starting_structure": "a calculated one, made by putting other elements into a structure from the Materials Project or the Crystallography Open Database and relaxing it with the learned potential PET-OMat"}, "values": {"filled_shells": {"Rb 4p": {"electrons_per_atom": 6.0, "centre_eV": -7.64, "lower_mark_eV": -7.7, "upper_mark_eV": -7.6}, "In 5s": {"electrons_per_atom": 0.5, "centre_eV": -5.81, "lower_mark_eV": -9.6, "upper_mark_eV": -2.5}, "In 5p": {"electrons_per_atom": 0.7, "centre_eV": -4.42, "lower_mark_eV": -8.8, "upper_mark_eV": -1.7}, "Se 4p": {"electrons_per_atom": 1.4, "centre_eV": -5.03, "lower_mark_eV": -6.2, "upper_mark_eV": -3.1}, "O 2p": {"electrons_per_atom": 4.9, "centre_eV": -1.92, "lower_mark_eV": -5.8, "upper_mark_eV": -0.2}}, "shares_within_0.3_eV_of_the_valence_band_top_percent": {"O 2p": 98, "the rest": 2}, "shares_within_0.3_eV_of_the_conduction_band_bottom_percent": {"O 2p": 30, "In 5s": 24, "In 5p": 1, "Se 4p": 1, "the rest": 45}, "shares_of_the_highest_filled_state_percent": {"O 2p": 98, "the rest": 2}, "shares_of_the_lowest_empty_state_percent": {"O 2p": 27, "In 5s": 23, "the rest": 49}}, "ground_state": {"method": "r²SCAN", "program": "our DFT code", "energy_above_hull_meV_per_atom": 0, "magnetic_order": "none"}, "notes_on_the_results": {"notes": ["The highest energy at which Rb 4p holds most of the states is −7.55 eV, and the next band begins 0.75 eV above that.", "The rest of the states lies in shells that aren't named, such as most elements' outer s, or in no orbital, as between the atoms. At the conduction-band bottom it is so large that the named shells are a poor description. Most metals' empty p shells aren't projected on, so their neighbours' counts and shares take in part of that weight."]}, "run_times": {"this_property": ["Our DFT code, r²SCAN single point with density of states (12 atoms, 6×6×6 k-mesh, 13×13×13 k-mesh for the density of states): 27 s on 16 vCPUs (Intel Xeon)."]}}